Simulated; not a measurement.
{"formula": "CoGa2O4", "space_group": "Imma", "property": "effective masses", "method": {"name": "r²SCAN+U without spin–orbit coupling or phonons, as the bare bands' conductivity masses, averaged over each edge's carriers at 300 K", "program": "The DFT code and BoltzTraP2 26.3.1", "known_error": "We have no test on magnets, whose masses depend strongly on the functional and the U."}, "notes": ["A carrier's mass is the harmonic mean over directions.", "The distance to the next band is the least at one k-point, among the states within 0.1 eV of the edge.", "The moments are held in their order, which a real crystal may have lost at 300 K. Another order, even of nearly the same energy, can halve or double a heavy mass.", "These masses can depend strongly on the U, and with the same U two codes differed by a quarter in one of our tests. Real carriers in such a crystal may hop as small polarons, which are left out.", "The remaining notes are on the crystal's structure and ground state.", "In our tests on oxides, the gap in r²SCAN with a U missed measured ones by 0.5 eV on average, and was about as often too wide as too narrow.", "r²SCAN+U can choose the wrong magnetic order, or give one to a crystal that really has none."], "values": {"electron_mass_mₑ": 0.28, "electron_masses_by_direction_mₑ": {"along a": 0.27, "along c": 0.28, "along b": 0.3}, "electron_density_of_states_mass_mₑ": 0.28, "effective_density_of_conduction_states_at_300_K_per_cm3": 3.7e+18, "distance_to_the_next_conduction_band_of_its_spin_eV": 1.6, "hole_mass_mₑ": 2.1, "hole_masses_by_direction_mₑ": {"along b": 1.4, "along a": 1.6, "along c": 21}, "hole_density_of_states_mass_mₑ": 3.0, "effective_density_of_valence_states_at_300_K_per_cm3": 1.3e+20, "distance_to_the_next_valence_band_of_its_spin_eV": 0.0}, "structure": {"cell": {"a": 5.794, "b": 5.936, "c": 8.355}, "sites": [["Co", "4c", 0.25, 0.25, 0.25], ["Ga", "4a", 0, 0, 0], ["Ga", "4e", 0, 0.25, 0.6345], ["O", "8h", 0, 0.0043, 0.235], ["O", "8i", 0.2349, 0.25, 0.9978]], "relaxed_in": "r²SCAN+U (U = 2.3 eV on Co)", "starting_structure": "a calculated one from the Alexandria database"}, "ground_state": {"method": "r²SCAN+U", "program": "dft", "energy_above_hull_meV_per_atom": 22, "magnetic_order": "antiferromagnetic"}, "notes_on_the_results": {"notes": ["The magnetic cell is twice as large as the crystal's primitive cell. That folds the bands, so the next band can be the same one, brought from another wavevector.", "The remaining notes are on the crystal's structure and ground state.", "The crystal lies 22 meV per atom above another structure of this formula, one from the Materials Project in space group Fd-3m."]}, "run_times": {"this_property": ["r²SCAN+U single point with band energies, 6 runs (28 atoms, 150 k-points, spin-polarised): from 27 s (bands at 45 k-points) to 84 s (bands at 320 k-points) on 16 vCPUs (AMD EPYC), summing to 4.7 min.", "BoltzTraP2, band interpolation and Boltzmann transport (28 atoms, 14 bands, 315 irreducible k-points): 14 s on 4 vCPUs (AMD EPYC).", "Together these used 75 vCPU-minutes."]}}